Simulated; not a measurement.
{"formula": "RbKS", "space_group": "Pnma", "property": "electric field gradients and quadrupole couplings", "method": {"name": "r²SCAN+rVV10", "program": "dft", "known_error": "In our tests on 74 crystals, 83 quadrupole couplings of various elements lay typically 10% from the measured ones, and within 25% four times in five, though small ones can be far off."}, "notes": ["The gradients are for atoms at rest. Vzz is the tensor's principal value of largest size. A coupling is the size of eQVzz/h, for the isotope's tabulated quadrupole moment Q (Stone, IAEA, INDC(NDS)-0833, 2021).", "The remaining notes are on the crystal's structure and ground state.", "The gap in r²SCAN+rVV10 is typically 20 to 30% too narrow, by our tests."], "caution": "The crystal's structure or ground state is in some doubt; see the notes after the results.", "structure": {"cell": {"a": 8.135, "b": 4.977, "c": 9.38}, "sites": [["Rb", "4c", 0.0209, 0.25, 0.1821], ["K", "4c", 0.1502, 0.25, 0.576], ["S", "4c", 0.2635, 0.25, 0.8923]], "relaxed_in": "r²SCAN+rVV10", "starting_structure": "a calculated one from the Materials Project"}, "values": {"sites": {"Rb": {"Vzz_1e21_V_per_m2": 2.95, "asymmetry": 0.2, "isotope": "87Rb", "quadrupole_coupling_size_MHz": 9.52, "highest_NQR_line_MHz": 4.79}, "K": {"Vzz_1e21_V_per_m2": -1.13, "asymmetry": 0.69, "Vzz_axis": "at 24° to its shortest bond (to S)", "isotope": "39K", "quadrupole_coupling_size_MHz": 1.64, "highest_NQR_line_MHz": 0.884}, "S": {"Vzz_1e21_V_per_m2": 0.49, "asymmetry": 0.05, "isotope": "33S", "quadrupole_coupling_size_MHz": 0.82, "highest_NQR_line_MHz": 0.41}}}, "ground_state": {"method": "r²SCAN+rVV10", "program": "dft", "energy_above_hull_meV_per_atom": 0, "magnetic_order": "none"}, "notes_on_the_results": {"notes": ["The remaining notes are on the crystal's structure and ground state.", "Learned potentials relaxed some other structures of this formula and put them higher, and DFT didn't calculate them, so one may still be lower."]}, "run_times": {"this_property": ["r²SCAN+rVV10 single point with electric field gradients (12 atoms, 108 k-points): 16 s on 4 vCPUs (AMD EPYC)."]}}